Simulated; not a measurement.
{"formula": "Ti2IrPtCu2In2", "space_group": "P-4m2", "property": "electric field gradients and quadrupole couplings", "method": {"name": "r²SCAN", "program": "dft", "known_error": "These runs use's own PAW data, which differ from the ground state's."}, "notes": ["The gradients are for atoms at rest. Vzz is the tensor's principal value of largest size. A coupling is the size of eQVzz/h, for the isotope's tabulated quadrupole moment Q (Stone, IAEA, INDC(NDS)-0833, 2021). A site's number counts its element's sites in the structure's order.", "Spin–orbit coupling is left out, which can move the gradients at and beside Ir, Pt and In. In our tests it moved some heavy elements' by next to nothing, and Bi's in Bi₂Se₃ by over half.", "We haven't compared a gradient at Pt with measurement, so the known error doesn't cover it."], "caution": "Some of these results are doubtful; see the notes after them.", "values": {"sites": {"Ti": {"Vzz_1e21_V_per_m2": -1.0, "asymmetry": 0.95, "isotope": "49Ti", "quadrupole_coupling_size_MHz": 5.99, "highest_NQR_line_MHz": 1.16}, "Ir": {"Vzz_1e21_V_per_m2": 1.09, "asymmetry": 0.0, "Vzz_axis": "along c", "isotope": "191Ir", "quadrupole_coupling_size_MHz": 21.4, "highest_NQR_line_MHz": 10.7}, "Pt": {"Vzz_1e21_V_per_m2": -1.08, "asymmetry": 0.0}, "Cu1": {"Vzz_1e21_V_per_m2": 0.84, "asymmetry": 0.0, "isotope": "63Cu", "quadrupole_coupling_size_MHz": 4.46, "highest_NQR_line_MHz": 2.23}, "Cu2": {"Vzz_1e21_V_per_m2": -0.61, "asymmetry": 0.0, "isotope": "63Cu", "quadrupole_coupling_size_MHz": 3.27, "highest_NQR_line_MHz": 1.64}, "In": {"Vzz_1e21_V_per_m2": -1.42, "asymmetry": 0.92, "isotope": "115In", "quadrupole_coupling_size_MHz": 26.6, "highest_NQR_line_MHz": 4.11}}}, "structure": {"cell": {"a": 4.453, "c": 6.314}, "sites": [["Ti", "2g", 0, 0.5, 0.2416], ["Ir", "1a", 0, 0, 0], ["Pt", "1c", 0.5, 0.5, 0.5], ["Cu", "1b", 0.5, 0.5, 0], ["Cu", "1d", 0, 0, 0.5], ["In", "2g", 0, 0.5, 0.7485]], "relaxed_in": "r²SCAN", "starting_structure": "a calculated one from the Open Quantum Materials Database"}, "ground_state": {"method": "r²SCAN", "program": "dft", "energy_above_hull_meV_per_atom": 68, "magnetic_order": "none"}, "notes_on_the_results": {"notes": ["By Löwdin's projections in the DFT code, Ir's d orbitals hold 8.13 electrons, and dxy + dx²−y² − (dxz + dyz)/2 − dz² is −0.02, with z along the axis of Vzz. These counts move charge from anions to cations, so they compare only between sites with like neighbours, and to about 0.03 electron. A positive imbalance makes Vzz more positive, but uneven p orbitals, which aren't counted, often outweigh it.", "The gradient at Pt is what is left of large parts that cancel.", "The gradient at Ir is less sure than the known error says.", "At Ti, Pt, Cu1, Cu2 and In, a coarser mesh of k-points may change the gradient by up to a quarter, or by 0.04 × 10²¹ V/m² where it is small.", "Where the asymmetry is near 1, Vzz's sign and axis say little."]}, "run_times": {"this_property": ["r²SCAN single point with electric field gradients (8 atoms, 2,916 k-points): 72 s on 4 vCPUs (Intel Xeon).", "r²SCAN single point with electric field gradients on a coarser k-mesh as a check (8 atoms, 1,372 k-points): 71 s on 4 vCPUs (Intel Xeon).", "r²SCAN single point (8 atoms, 720 k-points): 48 s on 4 vCPUs (AMD EPYC).", "Together these used 13 vCPU-minutes."]}}